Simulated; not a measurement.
{"material": "amorphous Y₀.₉Al₀.₁O₁.₅ on InGaAs₂", "family": "amorphous insulators on silicon, germanium and other cubic channels", "design": {"channel": "InGaAs2", "host": "Y", "guest": "Al", "share": 0.1, "nitrogen": 0}, "what": "one periodic stack of amorphous Y₀.₉Al₀.₁O₁.₅ and InGaAs₂(001), with two interfaces", "formula": "Al6Ga24In24Y50As40O96", "method": "A stack is periodic, with two abrupt interfaces on InGaAs₂(001), and has no native oxide, interlayer, hydrogen or fixed charge. Both of the channel's faces end in Ga and In. The insulator has just enough extra anions to take the electrons of the faces' cut bonds. The channel is an unstrained, ordered cell of eight atoms, and not a random alloy. The insulator was melted and quenched between the faces by the learned potential PET-MAD, with every mass set to 25 u, under restraints that keep the channel whole, its back bonds free of anions, the anions apart and the film unpolarised. Then r²SCAN relaxed it for up to about eight steps at one k-point, with the channel's inner planes held, and lined up the two sides by the potentials at their atoms. The insulator's edges are medians over 6 cells of the glass alone, which PET-MAD quenched and r²SCAN relaxed. They are from PBE0 with 1/ε∞ of exact exchange, in one snapshot of PET-MAD's zero-point and 300 K vibrations. The channel's edges are HSE06's at r²SCAN's lattice, with the valence edge raised as spin–orbit coupling raises r²SCAN's. The code is our DFT code, but for the channel's lattice and spin–orbit shift and the glass's ε∞, which are VASP's.", "check_against_measurements": {"summary": "This method failed its check, against internal photoemission from one group on 12 channels and photoemission from seven groups on silicon. Between channels, a change in the insulator's conduction edge over the channel's valence edge was 0.68 eV off (root mean square), where 0.5 was allowed and predicting no change gives 0.70. A change of insulator was 0.69 eV off for electrons, against 0.64, and 0.87 for holes, against 0.92. Without silica, both were about twice as far off as predicting no change. Against internal photoemission, the conduction edges of insulators other than silica lay 0.5 eV too low on silicon, on average, and 0.5 eV too high on germanium. Barriers for holes were 0.7 eV too high on average, and Al₂O₃'s and HfO₂'s on silicon 0.9 to 2.3 eV too high. Nine of the alloy channels weren't compared, SiGe among them. The channel's gap, which the barrier for electrons subtracts, is unchecked, as are the density, the permittivity and the bonds.", "properties": {}}, "caveats": ["The potential feels no long-range field, and it sets where the ions near the interface end up, and so the interface's dipole. Melting eight pairs again in r²SCAN moved their mean barriers by up to 0.7 eV, and the standard errors leave that out.", "A stack has a gap if r²SCAN gives it over 0.3 eV at its one k-point. The others are averaged in, and the mean is unsound if they are the majority.", "By our own rule, a cell is partly crystallised if its cations' strongest Bragg peak is over half a perfect crystal's. Glassy ones have 0.15 to 0.4 of it, and some lie between.", "The hybrid's gaps of these glasses can miss those of real films by about 2 eV either way. Silica's is 9.9 eV against a measured 8.9 (Afanas'ev and Stesmans, 2000)."], "this_stack": {"electron_barrier_ev": 2.716, "hole_barrier_ev": 2.608, "r2scan_gap_at_one_k_point_ev": 1.427}, "mean_of_all_stacks": {"electron_barrier_ev": 2.742, "hole_barrier_ev": 2.581, "percent_with_a_gap": 100.0}, "partly_crystallised": false, "strongest_bragg_peak_of_the_cations": 0.211, "mean_atom_of_the_channel_faces": {"bonds_to_insulator_anions": 2.125, "bonds_to_insulator_cations": 0.062, "bonds_along_the_face": 0.0, "share_with_under_four_bonds": 0.0}, "largest_force_left_ev_angstrom": 0.039, "quench_ps": 13.8, "structure_from_learned_potential": {"lattice_angstrom": [[11.782, 0.0, 0.0], [0.0, 11.782, 0.0], [0.0, 0.0, 32.993]], "sites_fractional": [["Ga", 0.9887, 0.9965, 0.4483], ["In", 0.2018, 0.1958, 0.4598], ["Ga", 0.9891, 0.4858, 0.4482], ["In", 0.2278, 0.7703, 0.4388], ["Ga", 0.4646, 0.9826, 0.4347], ["In", 0.7782, 0.2778, 0.4551], ["Ga", 0.5216, 0.4864, 0.4526], ["In", 0.7773, 0.7902, 0.4554], ["As", 0.1157, 0.3605, 0.4066], ["As", 0.367, 0.1377, 0.402], ["As", 0.0933, 0.8839, 0.3948], ["As", 0.3809, 0.6217, 0.4074], ["As", 0.6253, 0.3707, 0.404], ["As", 0.8814, 0.1333, 0.4055], ["As", 0.6137, 0.865, 0.4018], ["As", 0.8819, 0.6321, 0.4068], ["Ga", 0.999, 0.2498, 0.3581], ["In", 0.2481, 0.0013, 0.3557], ["Ga", 0.9927, 0.7426, 0.3556], ["In", 0.2465, 0.493, 0.3599], ["Ga", 0.4986, 0.25, 0.3577], ["In", 0.7485, 0.0014, 0.3591], ["Ga", 0.4973, 0.7445, 0.3573], ["In", 0.7528, 0.5051, 0.3587], ["As", 0.1151, 0.125, 0.3125], ["As", 0.385, 0.375, 0.3125], ["As", 0.1151, 0.625, 0.3125], ["As", 0.385, 0.875, 0.3125], ["As", 0.6151, 0.125, 0.3125], ["As", 0.885, 0.375, 0.3125], ["As", 0.6151, 0.625, 0.3125], ["As", 0.885, 0.875, 0.3125], ["Ga", 0.0, 0.0, 0.2678], ["In", 0.25, 0.25, 0.2678], ["Ga", 0.0, 0.5, 0.2678], ["In", 0.25, 0.75, 0.2678], ["Ga", 0.5, 0.0, 0.2678], ["In", 0.75, 0.25, 0.2678], ["Ga", 0.5, 0.5, 0.2678], ["In", 0.75, 0.75, 0.2678], ["As", 0.1151, 0.375, 0.2232], ["As", 0.385, 0.125, 0.2232], ["As", 0.1151, 0.875, 0.2232], ["As", 0.385, 0.625, 0.2232], ["As", 0.6151, 0.375, 0.2232], ["As", 0.885, 0.125, 0.2232], ["As", 0.6151, 0.875, 0.2232], ["As", 0.885, 0.625, 0.2232], ["Ga", 0.0, 0.25, 0.1785], ["In", 0.25, 0.0, 0.1785], ["Ga", 0.0, 0.75, 0.1785], ["In", 0.25, 0.5, 0.1785], ["Ga", 0.5, 0.25, 0.1785], ["In", 0.75, 0.0, 0.1785], ["Ga", 0.5, 0.75, 0.1785], ["In", 0.75, 0.5, 0.1785], ["As", 0.1151, 0.125, 0.1339], ["As", 0.385, 0.375, 0.1339], ["As", 0.1151, 0.625, 0.1339], ["As", 0.385, 0.875, 0.1339], ["As", 0.6151, 0.125, 0.1339], ["As", 0.885, 0.375, 0.1339], ["As", 0.6151, 0.625, 0.1339], ["As", 0.885, 0.875, 0.1339], ["Ga", 0.0061, 0.997, 0.089], ["In", 0.2473, 0.2524, 0.0885], ["Ga", 0.0037, 0.4995, 0.089], ["In", 0.2594, 0.7404, 0.0851], ["Ga", 0.4978, 0.0009, 0.0919], ["In", 0.7533, 0.249, 0.0914], ["Ga", 0.4976, 0.5029, 0.0867], ["In", 0.7535, 0.7459, 0.0888], ["As", 0.1232, 0.3848, 0.0425], ["As", 0.3806, 0.1151, 0.0446], ["As", 0.1183, 0.8701, 0.041], ["As", 0.4014, 0.6256, 0.034], ["As", 0.6191, 0.3702, 0.0458], ["As", 0.9034, 0.1386, 0.0485], ["As", 0.6159, 0.8813, 0.0486], ["As", 0.8888, 0.6214, 0.0424], ["Ga", 0.0015, 0.2662, 0.9978], ["In", 0.2817, 0.9612, 0.9971], ["Ga", 0.0187, 0.7297, 0.9968], ["In", 0.2422, 0.514, 0.9902], ["Ga", 0.5198, 0.224, 0.0062], ["In", 0.7435, 0.0295, 0.0149], ["Ga", 0.5242, 0.7826, 0.9921], ["In", 0.7773, 0.4677, 0.0023], ["Y", 0.364, 0.2738, 0.8322], ["O", 0.2189, 0.4137, 0.938], ["O", 0.2179, 0.4965, 0.563], ["Y", 0.4114, 0.4487, 0.7228], ["Y", 0.8574, 0.6565, 0.8318], ["O", 0.0745, 0.5432, 0.4921], ["Al", 0.6984, 0.115, 0.9331], ["Al", 0.917, 0.2976, 0.6967], ["O", 0.4874, 0.602, 0.6959], ["Al", 0.5659, 0.9522, 0.5175], ["O", 0.6089, 0.8263, 0.7873], ["Y", 0.7277, 0.539, 0.7249], ["O", 0.7966, 0.337, 0.7283], ["O", 0.9613, 0.6954, 0.6673], ["Al", 0.1887, 0.4145, 0.7915], ["Y", 0.4889, 0.2238, 0.4979], ["O", 0.1834, 0.0617, 0.5745], ["O", 0.7509, 0.7665, 0.8733], ["Y", 0.2605, 0.4869, 0.4987], ["O", 0.1854, 0.9623, 0.8659], ["O", 0.173, 0.3167, 0.5073], ["O", 0.8312, 0.5348, 0.7819], ["O", 0.3959, 0.8115, 0.7243], ["Y", 0.8172, 0.8775, 0.9227], ["O", 0.6577, 0.1944, 0.6273], ["Y", 0.7284, 0.062, 0.6665], ["O", 0.4008, 0.8514, 0.9676], ["O", 0.2569, 0.0314, 0.9405], ["Y", 0.2859, 0.6701, 0.5779], ["Y", 0.834, 0.1223, 0.8527], ["Y", 0.7028, 0.1689, 0.7632], ["O", 0.6217, 0.1303, 0.9796], ["O", 0.847, 0.7188, 0.5092], ["O", 0.6501, 0.769, 0.9592], ["Y", 0.4812, 0.9439, 0.691], ["Y", 0.9254, 0.3771, 0.7822], ["O", 0.2532, 0.4935, 0.6926], ["O", 0.6778, 0.2429, 0.5047], ["Y", 0.5087, 0.6981, 0.7587], ["O", 0.7231, 0.727, 0.7209], ["O", 0.4331, 0.9915, 0.6303], ["O", 0.9845, 0.5058, 0.8878], ["Y", 0.0609, 0.8196, 0.6297], ["O", 0.3184, 0.125, 0.5036], ["Y", 0.5366, 0.8649, 0.5985], ["Y", 0.8395, 0.4559, 0.6161], ["O", 0.2319, 0.8571, 0.661], ["Y", 0.8424, 0.3886, 0.9073], ["O", 0.8782, 0.2999, 0.5793], ["O", 0.7103, 0.2463, 0.9073], ["O", 0.5977, 0.5863, 0.4866], ["Y", 0.2631, 0.2222, 0.5587], ["O", 0.9669, 0.244, 0.8879], ["O", 0.7871, 0.2802, 0.8139], ["Y", 0.0879, 0.0861, 0.9038], ["O", 0.0895, 0.3176, 0.8126], ["O", 0.9584, 0.7689, 0.9464], ["O", 0.3039, 0.3378, 0.7695], ["O", 0.9415, 0.9727, 0.8853], ["Y", 0.5982, 0.8999, 0.8464], ["Y", 0.6372, 0.4052, 0.8167], ["O", 0.4192, 0.394, 0.4792], ["Al", 0.9618, 0.0336, 0.6906], ["Y", 0.074, 0.5733, 0.6961], ["Y", 0.3835, 0.5859, 0.8655], ["O", 0.5413, 0.0466, 0.4787], ["O", 0.1305, 0.6411, 0.973], ["O", 0.6685, 0.7206, 0.5913], ["Y", 0.2107, 0.901, 0.7255], ["O", 0.6857, 0.0136, 0.8935], ["Y", 0.766, 0.8864, 0.757], ["O", 0.0143, 0.2737, 0.7361], ["O", 0.9588, 0.4243, 0.6716], ["O", 0.4284, 0.7149, 0.6191], ["O", 0.7308, 0.5612, 0.6594], ["Y", 0.2332, 0.4233, 0.627], ["Y", 0.3194, 0.6871, 0.6768], ["Y", 0.0141, 0.3952, 0.5396], ["O", 0.8721, 0.9241, 0.6696], ["O", 0.7237, 0.5081, 0.8641], ["O", 0.9272, 0.806, 0.5828], ["O", 0.5781, 0.5096, 0.7654], ["O", 0.8752, 0.9303, 0.4786], ["O", 0.1721, 0.7139, 0.728], ["Y", 0.7286, 0.1889, 0.5659], ["O", 0.1071, 0.304, 0.5903], ["Y", 0.0233, 0.9021, 0.8282], ["Al", 0.2818, 0.9812, 0.8245], ["O", 0.9911, 0.0844, 0.8168], ["Y", 0.3422, 0.8627, 0.9016], ["Y", 0.7865, 0.7581, 0.6561], ["O", 0.5793, 0.0793, 0.7197], ["Y", 0.4189, 0.1762, 0.7412], ["O", 0.3228, 0.0487, 0.7068], ["O", 0.2996, 0.2313, 0.628], ["O", 0.4585, 0.2392, 0.5608], ["Y", 0.2746, 0.2323, 0.949], ["Y", 0.0196, 0.7009, 0.5325], ["Y", 0.1029, 0.1525, 0.7734], ["O", 0.9165, 0.5444, 0.5649], ["O", 0.2866, 0.112, 0.7972], ["O", 0.4208, 0.449, 0.6245], ["O", 0.885, 0.8134, 0.7964], ["O", 0.8118, 0.0377, 0.9572], ["O", 0.2534, 0.7011, 0.8885], ["O", 0.6389, 0.8972, 0.6563], ["O", 0.2521, 0.4502, 0.8398], ["O", 0.0591, 0.0119, 0.7316], ["O", 0.8181, 0.0602, 0.727], ["Y", 0.7253, 0.6039, 0.5398], ["Y", 0.4823, 0.2704, 0.627], ["O", 0.3537, 0.6403, 0.5168], ["O", 0.4444, 0.8776, 0.5376], ["Y", 0.8155, 0.9021, 0.5445], ["O", 0.8666, 0.0642, 0.5714], ["O", 0.7082, 0.4855, 0.945], ["O", 0.1636, 0.8014, 0.5706], ["O", 0.4674, 0.2978, 0.6967], ["O", 0.2392, 0.2216, 0.8845], ["O", 0.3639, 0.8791, 0.4601], ["O", 0.4838, 0.5462, 0.919], ["Y", 0.2315, 0.9464, 0.5208], ["O", 0.49, 0.3864, 0.8588], ["O", 0.723, 0.0316, 0.8075], ["O", 0.4133, 0.9566, 0.848], ["O", 0.1794, 0.6242, 0.6352], ["O", 0.2043, 0.8785, 0.7939], ["Y", 0.0782, 0.6599, 0.9073], ["O", 0.6452, 0.8299, 0.5024], ["O", 0.1073, 0.0524, 0.4784], ["O", 0.14, 0.798, 0.4918], ["O", 0.9089, 0.1717, 0.6663], ["O", 0.8993, 0.3889, 0.4804], ["O", 0.366, 0.6361, 0.7978], ["O", 0.1012, 0.5179, 0.7698], ["O", 0.5311, 0.2452, 0.7906], ["O", 0.0958, 0.1896, 0.9634], ["Y", 0.1148, 0.3673, 0.8803], ["Y", 0.559, 0.3836, 0.9212], ["Y", 0.1873, 0.6814, 0.7927], ["Y", 0.2577, 0.0436, 0.6384], ["Y", 0.6363, 0.6486, 0.9092], ["O", 0.0407, 0.7124, 0.8433], ["O", 0.6456, 0.9956, 0.5594], ["O", 0.0674, 0.0224, 0.6487], ["O", 0.4965, 0.752, 0.8774], ["Y", 0.0014, 0.151, 0.6029], ["O", 0.6742, 0.4761, 0.5842], ["Y", 0.5629, 0.5737, 0.6272], ["O", 0.4486, 0.2881, 0.9617], ["O", 0.8938, 0.3565, 0.9732], ["Y", 0.4776, 0.7375, 0.4874]]}, "structure_after_r2scan": {"lattice_angstrom": [[11.782, 0.0, 0.0], [0.0, 11.782, 0.0], [0.0, 0.0, 32.993]], "sites_fractional": [["Ga", 0.9923, 0.9937, 0.4472], ["In", 0.2019, 0.1985, 0.4595], ["Ga", 0.9884, 0.4868, 0.4478], ["In", 0.229, 0.7704, 0.4393], ["Ga", 0.4643, 0.9858, 0.4352], ["In", 0.7782, 0.2795, 0.4549], ["Ga", 0.5183, 0.4923, 0.4518], ["In", 0.7744, 0.7903, 0.455], ["As", 0.1138, 0.3597, 0.4062], ["As", 0.3681, 0.1407, 0.4016], ["As", 0.096, 0.8819, 0.3939], ["As", 0.3808, 0.6232, 0.4069], ["As", 0.6238, 0.372, 0.4041], ["As", 0.8827, 0.134, 0.4056], ["As", 0.6132, 0.8667, 0.4018], ["As", 0.8821, 0.6335, 0.4065], ["Ga", 0.998, 0.2492, 0.3579], ["In", 0.2497, 0.0028, 0.3561], ["Ga", 0.9927, 0.7422, 0.3556], ["In", 0.2458, 0.492, 0.3604], ["Ga", 0.4999, 0.2508, 0.3579], ["In", 0.7494, 0.0025, 0.3596], ["Ga", 0.4978, 0.7454, 0.3576], ["In", 0.753, 0.505, 0.3592], ["As", 0.1151, 0.125, 0.3125], ["As", 0.385, 0.375, 0.3125], ["As", 0.1151, 0.625, 0.3125], ["As", 0.385, 0.875, 0.3125], ["As", 0.6151, 0.125, 0.3125], ["As", 0.885, 0.375, 0.3125], ["As", 0.6151, 0.625, 0.3125], ["As", 0.885, 0.875, 0.3125], ["Ga", 0.0, 0.0, 0.2678], ["In", 0.25, 0.25, 0.2678], ["Ga", 0.0, 0.5, 0.2678], ["In", 0.25, 0.75, 0.2678], ["Ga", 0.5, 0.0, 0.2678], ["In", 0.75, 0.25, 0.2678], ["Ga", 0.5, 0.5, 0.2678], ["In", 0.75, 0.75, 0.2678], ["As", 0.1151, 0.375, 0.2232], ["As", 0.385, 0.125, 0.2232], ["As", 0.1151, 0.875, 0.2232], ["As", 0.385, 0.625, 0.2232], ["As", 0.6151, 0.375, 0.2232], ["As", 0.885, 0.125, 0.2232], ["As", 0.6151, 0.875, 0.2232], ["As", 0.885, 0.625, 0.2232], ["Ga", 0.0, 0.25, 0.1785], ["In", 0.25, 0.0, 0.1785], ["Ga", 0.0, 0.75, 0.1785], ["In", 0.25, 0.5, 0.1785], ["Ga", 0.5, 0.25, 0.1785], ["In", 0.75, 0.0, 0.1785], ["Ga", 0.5, 0.75, 0.1785], ["In", 0.75, 0.5, 0.1785], ["As", 0.1151, 0.125, 0.1339], ["As", 0.385, 0.375, 0.1339], ["As", 0.1151, 0.625, 0.1339], ["As", 0.385, 0.875, 0.1339], ["As", 0.6151, 0.125, 0.1339], ["As", 0.885, 0.375, 0.1339], ["As", 0.6151, 0.625, 0.1339], ["As", 0.885, 0.875, 0.1339], ["Ga", 0.0067, 0.9963, 0.0888], ["In", 0.2479, 0.2517, 0.0883], ["Ga", 0.0038, 0.4991, 0.0887], ["In", 0.259, 0.7401, 0.0847], ["Ga", 0.4991, 0.9996, 0.0917], ["In", 0.7534, 0.249, 0.0911], ["Ga", 0.4974, 0.5027, 0.0864], ["In", 0.7544, 0.7448, 0.0888], ["As", 0.123, 0.3838, 0.0422], ["As", 0.3807, 0.1131, 0.0446], ["As", 0.1174, 0.8686, 0.04], ["As", 0.402, 0.6257, 0.0335], ["As", 0.6176, 0.3688, 0.0452], ["As", 0.9054, 0.1394, 0.0481], ["As", 0.6182, 0.8809, 0.0481], ["As", 0.8888, 0.6202, 0.0418], ["Ga", 0.0007, 0.2669, 0.9967], ["In", 0.2828, 0.9595, 0.9968], ["Ga", 0.0189, 0.7264, 0.9955], ["In", 0.2424, 0.5114, 0.9895], ["Ga", 0.5189, 0.2218, 0.0056], ["In", 0.7447, 0.0311, 0.0144], ["Ga", 0.5273, 0.7862, 0.9907], ["In", 0.7763, 0.4661, 0.0017], ["Y", 0.3623, 0.2686, 0.8321], ["O", 0.2188, 0.411, 0.9373], ["O", 0.2111, 0.4977, 0.5628], ["Y", 0.4094, 0.4471, 0.7251], ["Y", 0.857, 0.6526, 0.8315], ["O", 0.0751, 0.5453, 0.4908], ["Al", 0.6967, 0.1124, 0.9325], ["Al", 0.916, 0.2958, 0.6966], ["O", 0.4857, 0.5985, 0.6962], ["Al", 0.5657, 0.957, 0.5182], ["O", 0.6058, 0.8255, 0.7866], ["Y", 0.7275, 0.5359, 0.7253], ["O", 0.7955, 0.3337, 0.728], ["O", 0.9587, 0.6915, 0.665], ["Al", 0.1867, 0.4105, 0.7918], ["Y", 0.4892, 0.2282, 0.4978], ["O", 0.1854, 0.0606, 0.5737], ["O", 0.7492, 0.7646, 0.8724], ["Y", 0.2595, 0.4885, 0.4994], ["O", 0.1838, 0.9593, 0.8657], ["O", 0.1727, 0.318, 0.5071], ["O", 0.8327, 0.5318, 0.7813], ["O", 0.3943, 0.8078, 0.7241], ["Y", 0.8149, 0.874, 0.9225], ["O", 0.6575, 0.1945, 0.627], ["Y", 0.7265, 0.0599, 0.6655], ["O", 0.4024, 0.8524, 0.9665], ["O", 0.2545, 0.029, 0.9405], ["Y", 0.2817, 0.6691, 0.5792], ["Y", 0.833, 0.1173, 0.8523], ["Y", 0.7029, 0.1659, 0.7624], ["O", 0.6207, 0.1272, 0.9792], ["O", 0.8444, 0.7178, 0.5079], ["O", 0.6506, 0.7723, 0.9567], ["Y", 0.4808, 0.9407, 0.691], ["Y", 0.925, 0.3734, 0.7825], ["O", 0.2532, 0.4903, 0.6932], ["O", 0.6779, 0.2454, 0.5045], ["Y", 0.5074, 0.6951, 0.7589], ["O", 0.7226, 0.7247, 0.7211], ["O", 0.4324, 0.9872, 0.6305], ["O", 0.983, 0.5012, 0.8862], ["Y", 0.0535, 0.8242, 0.6291], ["O", 0.3194, 0.1275, 0.5026], ["Y", 0.5367, 0.8635, 0.5985], ["Y", 0.8392, 0.4579, 0.6164], ["O", 0.2272, 0.854, 0.6607], ["Y", 0.8405, 0.3857, 0.9065], ["O", 0.8795, 0.3033, 0.5794], ["O", 0.7073, 0.2449, 0.9073], ["O", 0.5955, 0.5902, 0.4865], ["Y", 0.2641, 0.2213, 0.5586], ["O", 0.9645, 0.2398, 0.8869], ["O", 0.7855, 0.2762, 0.8134], ["Y", 0.0862, 0.0816, 0.9045], ["O", 0.0885, 0.3123, 0.8124], ["O", 0.9579, 0.7644, 0.9449], ["O", 0.3025, 0.3346, 0.77], ["O", 0.9397, 0.9698, 0.8846], ["Y", 0.5965, 0.8971, 0.8461], ["Y", 0.6354, 0.3998, 0.8167], ["O", 0.4177, 0.3978, 0.4785], ["Al", 0.9597, 0.0322, 0.6894], ["Y", 0.073, 0.5717, 0.6953], ["Y", 0.3817, 0.5811, 0.8648], ["O", 0.5416, 0.0503, 0.4789], ["O", 0.1307, 0.638, 0.9721], ["O", 0.6659, 0.7171, 0.5917], ["Y", 0.2097, 0.8975, 0.7253], ["O", 0.6849, 0.0124, 0.8925], ["Y", 0.7645, 0.8841, 0.7576], ["O", 0.0131, 0.2707, 0.7358], ["O", 0.9573, 0.4223, 0.6714], ["O", 0.4273, 0.714, 0.6195], ["O", 0.7286, 0.5597, 0.6598], ["Y", 0.2326, 0.4213, 0.6275], ["Y", 0.3183, 0.6836, 0.6773], ["Y", 0.0159, 0.3979, 0.54], ["O", 0.8741, 0.922, 0.6663], ["O", 0.7214, 0.5058, 0.8635], ["O", 0.9262, 0.81, 0.5801], ["O", 0.5782, 0.5075, 0.7659], ["O", 0.8765, 0.9295, 0.4767], ["O", 0.1699, 0.7106, 0.7278], ["Y", 0.7296, 0.1931, 0.5658], ["O", 0.1087, 0.3035, 0.59], ["Y", 0.0216, 0.8976, 0.8286], ["Al", 0.2795, 0.9779, 0.8243], ["O", 0.9862, 0.0782, 0.8148], ["Y", 0.3415, 0.8586, 0.9009], ["Y", 0.7829, 0.7547, 0.6566], ["O", 0.5787, 0.0792, 0.7183], ["Y", 0.4175, 0.1737, 0.7406], ["O", 0.3232, 0.0443, 0.7063], ["O", 0.3008, 0.2281, 0.6275], ["O", 0.4588, 0.2413, 0.5605], ["Y", 0.2741, 0.2288, 0.9487], ["Y", 0.018, 0.7034, 0.5318], ["Y", 0.101, 0.1481, 0.773], ["O", 0.914, 0.5462, 0.5643], ["O", 0.2852, 0.1078, 0.7967], ["O", 0.4183, 0.4485, 0.6225], ["O", 0.8839, 0.8088, 0.7961], ["O", 0.8107, 0.0352, 0.9563], ["O", 0.2523, 0.6976, 0.8871], ["O", 0.6382, 0.8946, 0.6564], ["O", 0.2492, 0.4466, 0.84], ["O", 0.059, 0.0107, 0.7295], ["O", 0.817, 0.0547, 0.7254], ["Y", 0.7258, 0.6032, 0.5402], ["Y", 0.482, 0.2707, 0.627], ["O", 0.349, 0.6448, 0.517], ["O", 0.444, 0.882, 0.5377], ["Y", 0.8156, 0.9067, 0.5424], ["O", 0.8686, 0.0693, 0.5683], ["O", 0.7075, 0.4855, 0.9444], ["O", 0.1597, 0.7988, 0.571], ["O", 0.4622, 0.298, 0.6964], ["O", 0.2388, 0.2171, 0.8842], ["O", 0.3636, 0.881, 0.4598], ["O", 0.4823, 0.544, 0.9183], ["Y", 0.2326, 0.9478, 0.5201], ["O", 0.4886, 0.381, 0.8587], ["O", 0.722, 0.0277, 0.8062], ["O", 0.4115, 0.9538, 0.8476], ["O", 0.1796, 0.6172, 0.6359], ["O", 0.2018, 0.8753, 0.7938], ["Y", 0.078, 0.6543, 0.9064], ["O", 0.6444, 0.8354, 0.5021], ["O", 0.1096, 0.053, 0.477], ["O", 0.1381, 0.8019, 0.4912], ["O", 0.9077, 0.1709, 0.6656], ["O", 0.8993, 0.3904, 0.4799], ["O", 0.3634, 0.6289, 0.7961], ["O", 0.1002, 0.5137, 0.7698], ["O", 0.531, 0.2418, 0.7896], ["O", 0.0937, 0.1913, 0.9618], ["Y", 0.1131, 0.3618, 0.8805], ["Y", 0.5581, 0.3816, 0.9213], ["Y", 0.1846, 0.6766, 0.7926], ["Y", 0.2572, 0.0408, 0.6383], ["Y", 0.6351, 0.6459, 0.9082], ["O", 0.0394, 0.7083, 0.8429], ["O", 0.6461, 0.9979, 0.5601], ["O", 0.0658, 0.0228, 0.6471], ["O", 0.4946, 0.7481, 0.876], ["Y", 0.0008, 0.1527, 0.6024], ["O", 0.6738, 0.4744, 0.5845], ["Y", 0.5605, 0.5722, 0.6274], ["O", 0.4478, 0.2844, 0.9609], ["O", 0.8935, 0.3575, 0.972], ["Y", 0.4765, 0.7416, 0.489]]}, "definitions": "The barrier for holes is the channel's valence edge less the insulator's, and that for electrons is the insulator's conduction edge less the channel's. By our own rule, the glass's valence edge passes over one filled level for every 20 anions, which in oxides usually puts it 0.2 to 0.7 eV under the highest, and with nitrogen can put it further. Its conduction edge passes over up to as many empty levels that are spread over fewer than ten atoms.", "run_times": ["r²SCAN and HSE06 on the channel's crystal in our DFT code (8 atoms): 279 s on 16 vCPUs (AMD EPYC).", "melt, quench and vibrations of the glass with PET-MAD, 6 runs (100 atoms): 1,407 to 1,757 s each on 4 vCPUs (AMD EPYC).", "r²SCAN relaxation of the glass in our DFT code, 6 runs (100 atoms): 154 to 314 s each on 16 vCPUs (AMD EPYC).", "levels of the glass in our DFT code, once with HSE06 and twice with dielectric-dependent PBE0, 6 runs (100 atoms): 286 to 358 s each on 16 vCPUs (AMD EPYC, Intel Xeon).", "melt and quench of the insulator on the channel with PET-MAD, 10 runs (240 atoms): 413 to 1,044 s each on 16 vCPUs (Intel Xeon).", "r²SCAN relaxation of the stack in our DFT code, 10 runs (240 atoms): 258 to 469 s each on 16 vCPUs (AMD EPYC, Intel Xeon)."]}